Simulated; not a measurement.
{"formula": "Hf2CoGa", "space_group": "P2_1/m", "property": "plasma frequency and Fermi velocity", "method": {"name": "r²SCAN", "program": "The DFT code and BoltzTraP2 26.3.1", "known_error": "In our tests on 28 metals, its plasma frequencies missed the measured ones by 13% in the median and were mostly too high, most of all in the magnets Fe and FeSn, at 1.7 and 2.6 times the measured."}, "notes": ["BoltzTraP2 interpolated the bands from 1088 irreducible k-points. The sums over the Fermi surface are at 300 K, without spin–orbit coupling. The plasma frequency is Drude's, unscreened. All electrons are taken to have one mean free path λ, which isn't calculated. Correlations that make electrons heavier are left out.", "These are the figures of the magnetic order that is given, and can change much with that order.", "The remaining notes are on the crystal's structure and ground state.", "r²SCAN puts the magnetic metals Cr, Fe and Co too low in energy beside many of their compounds, so one that has been made can seem unstable, most of all where that element is among its competing phases."], "caution": "The crystal's structure or ground state is in some doubt; see the notes after the results.", "values": {"plasma_frequency_eV": 2.32, "rms_fermi_velocity_1e5_m_per_s": 2.7, "resistivity_times_mean_free_path_1e-16_ohm_m2": 26.5, "lowest_plasma_frequency_eV": 2.11, "highest_plasma_frequency_eV": 2.51, "resistivity_times_mean_free_path_along_best_axis_1e-16_ohm_m2": 23.3, "resistivity_times_mean_free_path_along_worst_axis_1e-16_ohm_m2": 29.1}, "structure": {"cell": {"a": 5.389, "b": 4.024, "c": 6.818, "beta": 110.62}, "sites": [["Hf", "2e", 0.1909, 0.25, 0.4363], ["Hf", "2e", 0.2276, 0.25, 0.9125], ["Co", "2e", 0.6549, 0.25, 0.2938], ["Ga", "2e", 0.6661, 0.25, 0.7835]], "relaxed_in": "r²SCAN", "starting_structure": "a guess, made by putting other elements into a known structure and scaling its cell"}, "ground_state": {"method": "r²SCAN", "program": "dft", "energy_above_hull_meV_per_atom": 82, "magnetic_order": "antiferromagnetic"}, "notes_on_the_results": {"notes": ["The plasma frequency is 2.51 eV at 3° from c, 2.33 along b and 2.11 at 3° from the normal to the bc plane, with a root mean square of 2.32. On their own k-mesh, these sums have 0.49 states per eV and atom at the Fermi level.", "The resistivity times λ is 23.3 × 10⁻¹⁶ Ω m² at 15° from c, 28.0 along b and 29.1 at 15° from the normal to the bc plane, with a harmonic mean of 26.5.", "The remaining notes are on the crystal's structure and ground state.", "Only some starts reach its moments, and DFT often gives such a metal moments that the real one lacks, so this one's may not be real."]}, "run_times": {"this_property": ["r²SCAN single point with band energies, 6 runs (8 atoms, 630 k-points, spin-polarised): from 46 s (bands at 158 k-points) to 1.7 min (bands at 320 k-points) on 16 vCPUs (AMD EPYC), summing to 8.1 min.", "BoltzTraP2, band interpolation and Boltzmann transport, 3 runs (8 atoms, 12 bands): from 4 s (158 irreducible k-points) to 10 s (1,088 irreducible k-points) on 4 vCPUs (AMD EPYC), summing to 20 s.", "Together these used 2.2 vCPU-hours."]}}